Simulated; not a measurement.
{"defect": "a vacancy of As", "place": "9.5 Å into the In₀.₅Ga₀.₅As from interface 2, the (001) interface of In₀.₅Al₀.₅As under In₀.₅Ga₀.₅As", "stack": "In₀.₅Al₀.₅As on In₀.₅Ga₀.₅As(001)", "series": ["the As vacancy in a stack of In₀.₅Al₀.₅As on In₀.₅Ga₀.₅As(001), by its depth at interface 1, the (001) interface of In₀.₅Ga₀.₅As under In₀.₅Al₀.₅As"], "model": "The clean cell has 192 atoms and is 11.8 × 11.8 Å in the plane. It repeats 19 Å of In₀.₅Ga₀.₅As and 16 Å of In₀.₅Al₀.₅As, with no vacuum. The cell is a coherent (001) superlattice of 19 Å of In₀.₅Ga₀.₅As and 16 Å of In₀.₅Al₀.₅As, with InP's r²SCAN lattice constant in the plane (a = 5.907 Å). The In₀.₅Ga₀.₅As is stretched by 0.3%. The In₀.₅Al₀.₅As is stretched by 0.3%. An alloy is ordered, so that each site's four neighbours have their sublattice's mean composition, and its band edges differ somewhat from a random one's. It was built from the ideal lattices, and r²SCAN relaxed its atoms and its period.", "method": "Plane-wave PAW DFT in our DFT code, with waves that fade out about a cutoff of 510 eV and end at 561, the one k-point (¼, ¼, ¼) and 0.01 eV of Gaussian smearing. The meta-GGA r²SCAN and the screened hybrid HSE06 each relaxed all the atoms, at a fixed lattice. The learned potential PET-MAD, which knows no charge, relaxed 70 starts near this site and proposed 22 forms. Rough neutral single points, and then the relaxed states' orbitals, suggested which charges could be stable with the Fermi level between about -0.2 and 1.2 eV on HSE06's scale below. No charge past ±4 was tried, nor past ±2 in a cell that differs from the clean one only by an O atom or an added H. r²SCAN relaxed the likeliest forms, and some that were built by rule, with the charge +3, +2, +1, 0, −1, −2, −3 or −4. In each charge that it held, it also relaxed any new form among the lowest two that another learned potential found from those forms and 32 or more distortions. That search had two rounds, whose starts and forms are counted together, repeats included. The second had more and other distortions, and handed up to twice as many forms to r²SCAN. HSE06 relaxed the lowest of them and further starts, with the charge +3, +2, +1, 0, −1, −2 or −3. Each charge's lowest state was then solved again, in every functional, with a free spin and a search for lower electronic states. A charge counts only if it stays at the defect. Its periodic images are removed by this study's own solution of Komsa and Pasquarello's model, with a Gaussian charge and a fitted dipole between layers of calculated permittivity, lined up at the far atoms. As a check, HSE06 relaxed each state again in a cell of twice the area, without that search. A layer's band edges are calculated apart, in the same functional on a k-mesh, and lined up by the potential at its inner atoms. They are the bulk material's, and lack a thin layer's confinement, though a monolayer's are those of the lone sheet. A crystal's have r²SCAN's shift from spin–orbit coupling, which nothing else has, and a glass's lie in the tails of its bands. No energy has vibrations or temperature.", "known_errors": "Against 10 measured levels of dangling bonds at Si and SiC under SiO₂, HSE06 was 0.58 eV off on average (28% of the gap). That failed our check, as it did no better between like cases than predicting no change. On Si its +1/0 levels were on average 0.31 eV too low (28%), and its 0/−1 levels 0.13 eV too high (12%). On SiC those of a C adatom over a second-layer C, which may not be the measured centre, were 2.01 eV too high (62%). Against 46 measured levels of main-group defects in bulk crystals, placed in the middle of such stacks' channels, HSE06 gave a value for 43, and was 0.13 eV off on average (7% of the gap). That missed our marks, but beat predicting no change between like cases. Against 24 measured levels of transition metals placed likewise, HSE06 was 0.18 eV off on average (13% of the gap). That passed our check. Against 7 measured valence offsets of heterojunctions, HSE06 was 0.12 eV off on average (23% of their size). That missed our marks, but beat predicting no change between like cases. HSE06's isotropic hyperfine couplings were a median of 22% from 9 measured ones. That missed our marks, but beat predicting no change between like cases. This stack's HSE06 barrier for holes from In₀.₅Ga₀.₅As into In₀.₅Al₀.₅As, as a mean over its interfaces, is 0.00 eV (1%) over the median of 2 laboratories' measurements. A 4×4 k-mesh moved r²SCAN's formation energies of seven defects by up to 0.03 eV (about 1%) in a stack on Si that is 12 Å wide, and a Si vacancy's by 0.18 eV (about 5%) in one of 11 Å. The search for forms had one round unless the method says two, and it can miss a lower one, above all in a glass. After one round, a harder search put some charge over 0.1 eV lower in r²SCAN in 18 of 70 random defects, by 0.55 eV on average (19% of those formation energies) and up to 1.3. After two, a third round did so in 8 of 50 others, by 0.47 eV on average (23% of those formation energies) and up to 1.0. A state with fewer than two unpaired electrons had our DFT code's light search for lower electronic states, and its standard one lowered none of 180 such states. In 139 defects, VASP's r²SCAN levels on the same structures differed by 0.02 eV on average (0.8% of the first layer's HSE06 gap).", "notes": ["In HSE06's charge −3 a neighbouring In has moved into the vacant site and left its own, which makes another defect. So a level between such a charge and another joins two different defects.", "A cell of twice the area moves HSE06's energy of charge −1 by +0.26 eV and −3 by +0.18 eV, so the values aren't converged to better than that.", "At a level outside the gap of In₀.₅Ga₀.₅As, one of the two charges would in time give its carrier to those bands. It stays at the defect here, since this thin cell's gap is wider or its own atoms hold it."], "conventions": "Edges, levels and orbitals count from each functional's own valence edge of In₀.₅Ga₀.₅As, where that layer comes nearest to the defect. A formation energy has the Fermi level there, and exchanges atoms with grey As. A solid element has its r²SCAN structure, with rVV10 for As, a dense k-mesh, and no spin unless it's Cr, Mn, Fe, Co or Ni. Atoms keep their numbers in the clean stack. The near atoms' places count from the defect's centre, with z across the layers. Each is at its periodic image nearest that, so a bond may cross the cell's edge. An IAO charge is an atom's charge in our DFT code's intrinsic atomic orbitals. A distortion includes any shift of whole layers against each other, which so small a cell can exaggerate.", "the_site_in_the_clean_stack_in_HSE06": {"atoms": [{"atom": "As54", "bonds_angstrom": ["Ga 2.488", "Ga 2.489", "In 2.619", "In 2.621"], "bond_angles_degrees": [105.3, 108.7, 109.6, 109.7, 109.7, 113.6], "iao_charge": -0.17}], "distances_between_its_neighbours_angstrom": [4.15, 4.16, 4.16, 4.18, 4.18, 4.18]}, "band_edges_eV": {"HSE06": {"In₀.₅Ga₀.₅As": {"valence": 0.0, "conduction": 0.51}, "In₀.₅Al₀.₅As": {"valence": -0.22, "conduction": 1.11}}, "HISS": {"In₀.₅Ga₀.₅As": {"valence": 0.0, "conduction": 0.83}, "In₀.₅Al₀.₅As": {"valence": -0.24, "conduction": 1.46}}, "TASK": {"In₀.₅Ga₀.₅As": {"valence": 0.0, "conduction": 0.82}, "In₀.₅Al₀.₅As": {"valence": -0.26, "conduction": 1.62}}, "r²SCAN": {"In₀.₅Ga₀.₅As": {"valence": 0.0, "conduction": 0.19}, "In₀.₅Al₀.₅As": {"valence": -0.22, "conduction": 0.85}}, "G₀W₀ from HSE06, in the bulk crystal, on HSE06's scale, with no like correction to the defect's levels": {"known_error": "G₀W₀'s edges aren't shown to be better than the hybrids'. It has no vertex terms or vibrations, its gap of Si is 1.41 eV, or 26% over the 1.12 measured at room temperature, and a start from r²SCAN made seven crystals' gaps 6 to 15% narrower.", "In₀.₅Ga₀.₅As": {"valence": -0.54, "conduction": 0.13}, "In₀.₅Al₀.₅As": {"valence": -0.81, "conduction": 0.78}}}, "lowest held charges as the Fermi level rises through the gap of In₀.₅Ga₀.₅As": {"HSE06": ["+1"], "HISS": ["+1"], "TASK": ["+1", "0", "−1"], "r²SCAN": ["+1"]}, "charge_transition_levels": [{"charges": "+3/+2", "eV": {"HSE06": 0.01, "HISS": 0.17, "TASK": -0.26}, "against In₀.₅Ga₀.₅As": {"in the gap": ["HSE06", "HISS"], "under the valence edge": ["TASK"]}, "in_HSE06": {"both_charges_can_be_the_lowest": false, "mass_weighted_distortion_angstrom_root_u": 10.1, "from the edges of In₀.₅Ga₀.₅As, eV": {"over_valence": 0.01, "under_conduction": 0.51}, "from the edges of In₀.₅Al₀.₅As, eV": {"over_valence": 0.23, "under_conduction": 1.1}, "at the fixed atoms of charge +3": {"vertical_level_eV": 0.51, "relaxation_energy_eV": 0.51}, "eV in a cell of twice the area": 0.03}}, {"charges": "+3/+1", "eV": {"HSE06": -0.28, "HISS": -0.11, "TASK": -0.52, "r²SCAN": -0.52}, "against In₀.₅Ga₀.₅As": {"under the valence edge": ["HSE06", "HISS", "TASK", "r²SCAN"]}, "in_HSE06": {"both_charges_can_be_the_lowest": true, "mass_weighted_distortion_angstrom_root_u": 18.0, "note": "The two charges differ in their bonds, so the distortion and any relaxation energy include that rebonding, which may have a barrier.", "from the edges of In₀.₅Ga₀.₅As, eV": {"over_valence": -0.28, "under_conduction": 0.8}, "from the edges of In₀.₅Al₀.₅As, eV": {"over_valence": -0.06, "under_conduction": 1.39}, "eV in a cell of twice the area": -0.26}}, {"charges": "+2/+1", "eV": {"HSE06": -0.57, "HISS": -0.4, "TASK": -0.78}, "against In₀.₅Ga₀.₅As": {"under the valence edge": ["HSE06", "HISS", "TASK"]}, "in_HSE06": {"both_charges_can_be_the_lowest": false, "note": "The two charges differ in their bonds, so the distortion and any relaxation energy include that rebonding, which may have a barrier.", "from the edges of In₀.₅Ga₀.₅As, eV": {"over_valence": -0.57, "under_conduction": 1.09}, "from the edges of In₀.₅Al₀.₅As, eV": {"over_valence": -0.35, "under_conduction": 1.68}, "at the fixed atoms of charge +2": {"vertical_level_eV": 0.11, "relaxation_energy_eV": 0.68}, "eV in a cell of twice the area": -0.55}}, {"charges": "+1/0", "eV": {"HSE06": 0.78, "HISS": 0.99, "TASK": 0.69, "r²SCAN": 0.51}, "against In₀.₅Ga₀.₅As": {"over the conduction edge": ["HSE06", "HISS", "r²SCAN"], "in the gap": ["TASK"]}, "in_HSE06": {"both_charges_can_be_the_lowest": false, "mass_weighted_distortion_angstrom_root_u": 6.0, "from the edges of In₀.₅Ga₀.₅As, eV": {"over_valence": 0.78, "under_conduction": -0.26}, "from the edges of In₀.₅Al₀.₅As, eV": {"over_valence": 1.0, "under_conduction": 0.33}, "at the fixed atoms of charge +1": {"vertical_level_eV": 1.21, "relaxation_energy_eV": 0.43}, "at the fixed atoms of charge 0": {"vertical_level_eV": 0.37, "relaxation_energy_eV": 0.41}, "eV in a cell of twice the area": 0.86}}, {"charges": "+1/−1", "eV": {"HSE06": 0.73, "HISS": 0.97, "TASK": 0.69, "r²SCAN": 0.48}, "against In₀.₅Ga₀.₅As": {"over the conduction edge": ["HSE06", "HISS", "r²SCAN"], "in the gap": ["TASK"]}, "in_HSE06": {"both_charges_can_be_the_lowest": true, "mass_weighted_distortion_angstrom_root_u": 12.0, "note": "The two charges differ in their bonds, so the distortion and any relaxation energy include that rebonding, which may have a barrier.", "from the edges of In₀.₅Ga₀.₅As, eV": {"over_valence": 0.73, "under_conduction": -0.22}, "from the edges of In₀.₅Al₀.₅As, eV": {"over_valence": 0.95, "under_conduction": 0.38}, "eV in a cell of twice the area": 0.84}}, {"charges": "0/−1", "eV": {"HSE06": 0.68, "HISS": 0.95, "TASK": 0.69, "r²SCAN": 0.46}, "against In₀.₅Ga₀.₅As": {"over the conduction edge": ["HSE06", "HISS", "r²SCAN"], "in the gap": ["TASK"]}, "in_HSE06": {"both_charges_can_be_the_lowest": false, "note": "The two charges differ in their bonds, so the distortion and any relaxation energy include that rebonding, which may have a barrier.", "from the edges of In₀.₅Ga₀.₅As, eV": {"over_valence": 0.68, "under_conduction": -0.17}, "from the edges of In₀.₅Al₀.₅As, eV": {"over_valence": 0.91, "under_conduction": 0.43}, "at the fixed atoms of charge 0": {"vertical_level_eV": 1.09, "relaxation_energy_eV": 0.41}, "at the fixed atoms of charge −1": {"vertical_level_eV": 0.39, "relaxation_energy_eV": 0.3}, "eV in a cell of twice the area": 0.82}}, {"charges": "−1/−2", "eV": {"HSE06": 1.16, "HISS": 1.41, "TASK": 1.11, "r²SCAN": 0.87}, "against In₀.₅Ga₀.₅As": {"over the conduction edge": ["HSE06", "HISS", "TASK", "r²SCAN"]}, "in_HSE06": {"both_charges_can_be_the_lowest": false, "note": "The two charges differ in their bonds, so the distortion and any relaxation energy include that rebonding, which may have a barrier.", "from the edges of In₀.₅Ga₀.₅As, eV": {"over_valence": 1.16, "under_conduction": -0.65}, "from the edges of In₀.₅Al₀.₅As, eV": {"over_valence": 1.38, "under_conduction": -0.05}, "at the fixed atoms of charge −1": {"vertical_level_eV": 1.58, "relaxation_energy_eV": 0.42}, "at the fixed atoms of charge −2": {"vertical_level_eV": 0.67, "relaxation_energy_eV": 0.49}, "eV in a cell of twice the area": 1.01}}, {"charges": "−1/−3", "eV": {"HSE06": 1.07, "HISS": 1.28, "TASK": 1.03, "r²SCAN": 0.81}, "against In₀.₅Ga₀.₅As": {"over the conduction edge": ["HSE06", "HISS", "TASK", "r²SCAN"]}, "in_HSE06": {"both_charges_can_be_the_lowest": true, "mass_weighted_distortion_angstrom_root_u": 12.7, "note": "The two charges differ in their bonds, so the distortion and any relaxation energy include that rebonding, which may have a barrier.", "from the edges of In₀.₅Ga₀.₅As, eV": {"over_valence": 1.07, "under_conduction": -0.56}, "from the edges of In₀.₅Al₀.₅As, eV": {"over_valence": 1.29, "under_conduction": 0.04}, "eV in a cell of twice the area": 1.03}}, {"charges": "−2/−3", "eV": {"HSE06": 0.98, "HISS": 1.14, "TASK": 0.96, "r²SCAN": 0.75}, "against In₀.₅Ga₀.₅As": {"over the conduction edge": ["HSE06", "HISS", "TASK", "r²SCAN"]}, "in_HSE06": {"both_charges_can_be_the_lowest": false, "from the edges of In₀.₅Ga₀.₅As, eV": {"over_valence": 0.98, "under_conduction": -0.47}, "from the edges of In₀.₅Al₀.₅As, eV": {"over_valence": 1.2, "under_conduction": 0.13}, "at the fixed atoms of charge −2": {"vertical_level_eV": 1.22, "relaxation_energy_eV": 0.24}, "at the fixed atoms of charge −3": {"vertical_level_eV": 0.76, "relaxation_energy_eV": 0.22}, "eV in a cell of twice the area": 1.05}}], "U = E(q+1) + E(q−1) − 2E(q), in eV, by q": {"+2": {"HSE06": -0.58, "HISS": -0.57, "TASK": -0.51}, "+1": {"HSE06": 1.35, "HISS": 1.39, "TASK": 1.46}, "0": {"HSE06": -0.09, "HISS": -0.04, "TASK": 0.0, "r²SCAN": -0.05}, "−1": {"HSE06": 0.48, "HISS": 0.47, "TASK": 0.42, "r²SCAN": 0.41}, "−2": {"HSE06": -0.18, "HISS": -0.27, "TASK": -0.16, "r²SCAN": -0.11}}, "charge_states": [{"charge": "+3", "formation_energy_eV": {"HSE06": 2.64, "HISS": 2.53, "r²SCAN": 3.29}, "in_HSE06": {"net_spin_moment_mu_B": 0, "atoms": [{"atom": "Ga61", "bonds_angstrom": {"As69": 2.403, "As66": 2.413, "As49": 2.422}, "bond_angles_degrees": [117.8, 118.1, 120.9], "iao_charge": 0.24, "iao_charge_in_the_clean_stack": 0.11}, {"atom": "Ga46", "bonds_angstrom": {"As38": 2.405, "As34": 2.414, "As50": 2.421}, "bond_angles_degrees": [117.9, 118.1, 121.0], "iao_charge": 0.25, "iao_charge_in_the_clean_stack": 0.11}, {"atom": "In43", "bonds_angstrom": {"As36": 2.56, "As37": 2.565, "As51": 2.566}, "bond_angles_degrees": [115.6, 119.1, 119.8], "iao_charge": 0.38, "iao_charge_in_the_clean_stack": 0.24}, {"atom": "In60", "bonds_angstrom": {"As68": 2.561, "As70": 2.566, "As52": 2.57}, "bond_angles_degrees": [115.2, 119.1, 120.3], "iao_charge": 0.37, "iao_charge_in_the_clean_stack": 0.24}], "distances_across_the_defect_angstrom": {"In43–In60": 4.97, "Ga61–In60": 5.07, "Ga61–In43": 5.08, "Ga46–In43": 5.09, "Ga46–In60": 5.1, "Ga61–Ga46": 5.24}, "largest_move_of_a_host_atom_angstrom": {"within 5 Å": 0.62, "beyond": 0.14}, "localised_orbitals": [{"eV": 0.52, "spin": "both", "filling": 0.0, "share_on_the_near_atoms": 0.68, "largest_shares": {"In60": 0.17, "In43": 0.14, "Ga61": 0.12, "Ga46": 0.08}}, {"eV": 1.25, "spin": "both", "filling": 0.0, "share_on_the_near_atoms": 0.44, "largest_shares": {"Ga46": 0.15, "In43": 0.07, "Ga30": 0.03, "As50": 0.03}}, {"eV": 1.37, "spin": "both", "filling": 0.0, "share_on_the_near_atoms": 0.47, "largest_shares": {"In43": 0.12, "Ga61": 0.09, "Ga46": 0.06, "As55": 0.03}}], "included_correction_for_periodic_images_eV": 0.32, "near_atoms_angstrom": {"Ga46": [-1.68, -1.85, -1.86], "Ga61": [-1.67, 1.86, 1.85], "In60": [1.91, -1.73, 1.77], "In43": [1.91, 1.76, -1.76], "As50": [-2.74, -2.95, 0.02], "As34": [-2.73, 0.02, -2.97], "As66": [-2.74, 0.01, 2.96], "As49": [-2.74, 2.97, -0.02], "As70": [-0.05, -2.92, 2.93], "As37": [-0.05, 2.92, -2.94], "As69": [0.04, 3.05, 3.04], "As38": [0.04, -3.05, -3.04], "As52": [3.21, -2.98, -0.06], "As68": [3.21, 0.1, 2.99], "As36": [3.21, -0.06, -3.0], "As51": [3.22, 3.02, 0.06], "Ga78": [-1.35, -1.42, 4.49]}}, "change of HSE06's formation energy in a cell of twice the area, eV": -0.01}, {"charge": "+2", "formation_energy_eV": {"HSE06": 2.65, "HISS": 2.7}, "in_HSE06": {"net_spin_moment_mu_B": 1, "atoms": [{"atom": "Ga61", "bonds_angstrom": {"As69": 2.408, "As66": 2.418, "As49": 2.422}, "bond_angles_degrees": [117.6, 117.7, 119.5], "iao_charge": 0.21, "iao_charge_in_the_clean_stack": 0.11}, {"atom": "Ga46", "bonds_angstrom": {"As38": 2.408, "As34": 2.416, "As50": 2.421}, "bond_angles_degrees": [117.8, 118.1, 120.0], "iao_charge": 0.23, "iao_charge_in_the_clean_stack": 0.11}, {"atom": "In43", "bonds_angstrom": {"As36": 2.61, "As51": 2.611, "As37": 2.645}, "bond_angles_degrees": [108.8, 109.2, 109.4], "iao_charge": 0.22, "iao_charge_in_the_clean_stack": 0.24}, {"atom": "In60", "bonds_angstrom": {"As68": 2.606, "As52": 2.613, "As70": 2.647}, "bond_angles_degrees": [108.8, 109.1, 110.0], "iao_charge": 0.21, "iao_charge_in_the_clean_stack": 0.24}], "distances_across_the_defect_angstrom": {"In43–In60": 3.87, "Ga61–In43": 4.59, "Ga61–In60": 4.6, "Ga46–In60": 4.64, "Ga46–In43": 4.64, "Ga61–Ga46": 5.17}, "largest_move_of_a_host_atom_angstrom": {"within 5 Å": 0.59, "beyond": 0.13}, "hirshfeld_spins": {"In43": 0.24, "In60": 0.24, "As68": 0.04, "As51": 0.04}, "hyperfine_couplings_MHz": [{"atom": "In60", "isotope": "In-115", "isotropic": 420.6, "principal_values": [347.8, 350.7, 563.2]}, {"atom": "In43", "isotope": "In-115", "isotropic": 397.6, "principal_values": [325.2, 328.5, 539.2]}, {"atom": "As68", "isotope": "As-75", "isotropic": 6.2, "principal_values": [-10.0, -8.0, 36.6]}, {"atom": "Ga46", "isotope": "Ga-69", "isotropic": 31.2, "principal_values": [28.8, 29.0, 35.7]}], "localised_orbitals": [{"eV": 0.1, "spin": "down", "filling": 0.0, "share_on_the_near_atoms": 0.73, "largest_shares": {"In60": 0.2, "In43": 0.2, "Ga61": 0.06, "As68": 0.04}}, {"eV": 0.99, "spin": "up", "filling": 0.0, "share_on_the_near_atoms": 0.55, "largest_shares": {"In43": 0.16, "In60": 0.1, "Ga46": 0.06, "As37": 0.04}}, {"eV": 1.13, "spin": "down", "filling": 0.0, "share_on_the_near_atoms": 0.42, "largest_shares": {"Ga46": 0.12, "In43": 0.08, "Ga47": 0.03, "In42": 0.03}}], "included_correction_for_periodic_images_eV": 0.15, "near_atoms_angstrom": {"In60": [1.67, -1.35, 1.38], "In43": [1.67, 1.38, -1.37], "Ga61": [-1.62, 1.84, 1.8], "Ga46": [-1.65, -1.84, -1.83], "As70": [0.01, -2.82, 2.83], "As37": [0.01, 2.83, -2.84], "As34": [-2.74, 0.01, -2.95], "As66": [-2.74, 0.02, 2.95], "As50": [-2.76, -2.96, 0.01], "As49": [-2.75, 2.98, -0.01], "As69": [0.05, 3.06, 3.03], "As38": [0.04, -3.06, -3.03], "As52": [3.18, -2.94, -0.04], "As36": [3.18, -0.05, -2.94], "As68": [3.19, 0.09, 2.94], "As51": [3.18, 2.97, 0.04], "Ga78": [-1.33, -1.43, 4.42]}}, "change of HSE06's formation energy in a cell of twice the area, eV": 0.02}, {"charge": "+1", "formation_energy_eV": {"HSE06": 2.07, "HISS": 2.3, "r²SCAN": 2.26}, "in_HSE06": {"net_spin_moment_mu_B": 0, "atoms": [{"atom": "Ga61", "bonds_angstrom": {"As69": 2.41, "As66": 2.42, "As49": 2.421}, "bond_angles_degrees": [117.6, 117.7, 118.8], "iao_charge": 0.21, "iao_charge_in_the_clean_stack": 0.11}, {"atom": "Ga46", "bonds_angstrom": {"As38": 2.411, "As34": 2.417, "As50": 2.42}, "bond_angles_degrees": [117.8, 118.3, 119.5], "iao_charge": 0.23, "iao_charge_in_the_clean_stack": 0.11}, {"atom": "In43", "bonds_angstrom": {"As51": 2.673, "As36": 2.679, "As37": 2.74, "In60": 3.046}, "bond_angles_degrees": [98.8, 99.2, 99.3, 100.6, 101.4, 148.9], "iao_charge": 0.12, "iao_charge_in_the_clean_stack": 0.24}, {"atom": "In60", "bonds_angstrom": {"As68": 2.668, "As52": 2.679, "As70": 2.737, "In43": 3.046}, "bond_angles_degrees": [98.6, 99.7, 99.9, 100.8, 101.3, 148.4], "iao_charge": 0.12, "iao_charge_in_the_clean_stack": 0.24}], "distances_across_the_defect_angstrom": {"In43–In60": 3.05, "Ga61–In43": 4.27, "Ga61–In60": 4.3, "Ga46–In60": 4.35, "Ga46–In43": 4.35, "Ga61–Ga46": 5.15}, "new_bonds_angstrom": {"In43–In60": 3.05}, "largest_move_of_a_host_atom_angstrom": {"within 5 Å": 0.58, "beyond": 0.2}, "localised_orbitals": [{"eV": 1.19, "spin": "both", "filling": 0.0, "share_on_the_near_atoms": 0.47, "largest_shares": {"Ga46": 0.15, "In43": 0.07, "In60": 0.05, "Ga47": 0.03}}, {"eV": 1.38, "spin": "both", "filling": 0.0, "share_on_the_near_atoms": 0.45, "largest_shares": {"Ga46": 0.09, "In43": 0.08, "In60": 0.06, "Ga61": 0.05}}, {"eV": 1.63, "spin": "both", "filling": 0.0, "share_on_the_near_atoms": 0.47, "largest_shares": {"Ga61": 0.15, "In60": 0.06, "In43": 0.06, "As37": 0.03}}], "included_correction_for_periodic_images_eV": 0.05, "near_atoms_angstrom": {"In43": [1.48, 1.09, -1.07], "In60": [1.5, -1.06, 1.09], "Ga61": [-1.6, 1.84, 1.79], "Ga46": [-1.64, -1.84, -1.82], "As70": [0.07, -2.72, 2.73], "As37": [0.06, 2.74, -2.73], "As34": [-2.74, 0.0, -2.94], "As66": [-2.74, 0.03, 2.93], "As50": [-2.76, -2.97, 0.0], "As49": [-2.75, 2.98, -0.01], "As36": [3.14, 0.0, -2.87], "As52": [3.14, -2.88, 0.01], "As68": [3.14, 0.04, 2.88], "As51": [3.13, 2.91, -0.01], "As38": [0.05, -3.06, -3.02], "As69": [0.06, 3.07, 3.02], "Ga78": [-1.31, -1.43, 4.36]}}, "change of HSE06's formation energy in a cell of twice the area, eV": 0.04}, {"charge": "0", "formation_energy_eV": {"HSE06": 2.85, "HISS": 3.29, "r²SCAN": 2.77}, "in_HSE06": {"net_spin_moment_mu_B": 1, "atoms": [{"atom": "Ga61", "bonds_angstrom": {"As69": 2.415, "As49": 2.418, "As66": 2.424}, "bond_angles_degrees": [117.6, 117.8, 119.0], "iao_charge": 0.21, "iao_charge_in_the_clean_stack": 0.11}, {"atom": "Ga46", "bonds_angstrom": {"As38": 2.487, "As50": 2.498, "As34": 2.521}, "bond_angles_degrees": [107.2, 108.1, 108.5], "iao_charge": 0.0, "iao_charge_in_the_clean_stack": 0.11}, {"atom": "In43", "bonds_angstrom": {"As51": 2.677, "As36": 2.68, "As37": 2.731, "In60": 3.01}, "bond_angles_degrees": [99.2, 99.5, 99.9, 100.1, 103.1, 147.0], "iao_charge": 0.13, "iao_charge_in_the_clean_stack": 0.24}, {"atom": "In60", "bonds_angstrom": {"As52": 2.687, "As68": 2.715, "As70": 2.753, "In43": 3.01}, "bond_angles_degrees": [96.9, 97.2, 98.0, 99.8, 102.4, 151.6], "iao_charge": 0.12, "iao_charge_in_the_clean_stack": 0.24}], "distances_across_the_defect_angstrom": {"In43–In60": 3.01, "Ga46–In60": 3.64, "Ga46–In43": 3.81, "Ga61–In60": 4.27, "Ga61–In43": 4.29, "Ga61–Ga46": 4.68}, "new_bonds_angstrom": {"In43–In60": 3.01}, "largest_move_of_a_host_atom_angstrom": {"within 5 Å": 0.66, "beyond": 0.22}, "hirshfeld_spins": {"Ga46": 0.34, "In43": 0.07, "As38": 0.06, "As50": 0.06}, "hyperfine_couplings_MHz": [{"atom": "Ga46", "isotope": "Ga-69", "isotropic": 1970.4, "principal_values": [1905.9, 1906.8, 2098.6]}, {"atom": "In43", "isotope": "In-115", "isotropic": 761.8, "principal_values": [741.9, 753.0, 790.6]}, {"atom": "As50", "isotope": "As-75", "isotropic": 176.8, "principal_values": [160.6, 165.7, 204.2]}, {"atom": "As38", "isotope": "As-75", "isotropic": 142.6, "principal_values": [124.3, 128.6, 174.9]}], "localised_orbitals": [{"eV": 0.37, "spin": "up", "filling": 1.0, "share_on_the_near_atoms": 0.63, "largest_shares": {"Ga46": 0.27, "In43": 0.07, "As50": 0.06, "As34": 0.06}}, {"eV": 1.13, "spin": "down", "filling": 0.0, "share_on_the_near_atoms": 0.55, "largest_shares": {"Ga46": 0.22, "In43": 0.07, "As50": 0.05, "As38": 0.05}}, {"eV": 1.44, "spin": "up", "filling": 0.0, "share_on_the_near_atoms": 0.47, "largest_shares": {"In43": 0.1, "In60": 0.09, "Ga61": 0.08, "As70": 0.03}}, {"eV": 1.49, "spin": "down", "filling": 0.0, "share_on_the_near_atoms": 0.46, "largest_shares": {"Ga61": 0.09, "In43": 0.09, "In60": 0.07, "Ga46": 0.04}}], "included_correction_for_periodic_images_eV": 0.0, "near_atoms_angstrom": {"In60": [1.42, -1.06, 1.0], "In43": [1.49, 1.11, -1.09], "Ga46": [-1.24, -1.53, -1.45], "Ga61": [-1.62, 1.84, 1.78], "As70": [0.06, -2.72, 2.72], "As37": [0.05, 2.75, -2.74], "As34": [-2.68, -0.04, -2.88], "As50": [-2.73, -2.94, -0.02], "As66": [-2.75, 0.03, 2.92], "As49": [-2.76, 2.99, -0.02], "As68": [3.1, 0.01, 2.83], "As52": [3.12, -2.88, -0.01], "As38": [0.02, -3.04, -2.98], "As36": [3.14, -0.01, -2.88], "As51": [3.14, 2.92, -0.02], "As69": [0.05, 3.07, 3.01], "Ga78": [-1.31, -1.43, 4.35]}}, "change of HSE06's formation energy in a cell of twice the area, eV": 0.12, "higher_forms_without_the_electronic_search": {"r²SCAN": [{"eV_higher": 0.18, "net_spin_moment_mu_B": 1, "new_bonds_angstrom": {"In43–In60": 3.0}}]}}, {"charge": "−1", "formation_energy_eV": {"HSE06": 3.53, "HISS": 4.24, "r²SCAN": 3.23}, "in_HSE06": {"net_spin_moment_mu_B": 0, "atoms": [{"atom": "Ga61", "bonds_angstrom": {"As69": 2.415, "As49": 2.421, "As66": 2.435}, "bond_angles_degrees": [117.5, 118.1, 118.5], "iao_charge": 0.21, "iao_charge_in_the_clean_stack": 0.11}, {"atom": "Ga46", "bonds_angstrom": {"As50": 2.493, "As38": 2.52, "As34": 2.629, "In60": 2.826}, "bond_angles_degrees": [99.3, 103.0, 103.5, 107.2, 108.9, 133.2], "iao_charge": -0.05, "iao_charge_in_the_clean_stack": 0.11}, {"atom": "In43", "bonds_angstrom": {"As51": 2.626, "As36": 2.708, "As37": 2.725, "In60": 2.938}, "bond_angles_degrees": [96.9, 99.0, 101.5, 102.9, 114.9, 134.9], "iao_charge": 0.09, "iao_charge_in_the_clean_stack": 0.24}, {"atom": "In60", "bonds_angstrom": {"As52": 2.747, "As70": 2.819, "Ga46": 2.826, "In43": 2.938}, "bond_angles_degrees": [85.7, 93.8, 96.7, 104.0, 106.8, 160.6], "iao_charge": 0.09, "iao_charge_in_the_clean_stack": 0.24}, {"atom": "As68", "bonds_angstrom": {"Ga63": 2.481, "Ga80": 2.496, "In75": 2.602}, "bond_angles_degrees": [101.4, 103.3, 105.9], "iao_charge": -0.19, "iao_charge_in_the_clean_stack": -0.17}], "distances_across_the_defect_angstrom": {"Ga46–In60": 2.83, "In43–In60": 2.94, "Ga46–In43": 3.92, "Ga61–In60": 4.12, "Ga61–In43": 4.27, "Ga61–Ga46": 4.62}, "new_bonds_angstrom": {"In43–In60": 2.94, "Ga46–In60": 2.83}, "broken_bonds_angstrom": {"In60–As68": 3.04}, "largest_move_of_a_host_atom_angstrom": {"within 5 Å": 1.11, "beyond": 0.24}, "localised_orbitals": [{"eV": 0.41, "spin": "both", "filling": 1.0, "share_on_the_near_atoms": 0.63, "largest_shares": {"Ga46": 0.15, "In43": 0.12, "In60": 0.09, "As50": 0.05}}, {"eV": 1.62, "spin": "both", "filling": 0.0, "share_on_the_near_atoms": 0.43, "largest_shares": {"Ga61": 0.14, "In60": 0.06, "In43": 0.05, "As66": 0.03}}], "included_correction_for_periodic_images_eV": 0.0, "near_atoms_angstrom": {"In60": [1.01, -1.11, 0.61], "In43": [1.55, 1.26, -1.05], "Ga46": [-1.08, -1.64, -1.21], "Ga61": [-1.61, 1.85, 1.77], "As34": [-2.56, -0.11, -2.76], "As70": [0.04, -2.72, 2.71], "As37": [0.07, 2.79, -2.74], "As66": [-2.75, 0.03, 2.91], "As68": [2.98, -0.11, 2.7], "As49": [-2.76, 3.01, -0.02], "As50": [-2.78, -3.01, 0.0], "As52": [3.06, -2.83, -0.02], "As36": [3.14, 0.03, -2.87], "As38": [0.01, -3.07, -2.97], "As69": [0.06, 3.07, 3.01], "As51": [3.22, 2.99, 0.01], "Ga78": [-1.32, -1.44, 4.33], "In75": [1.66, 1.42, 4.33], "Ga63": [4.47, 1.47, 1.51], "Ga80": [4.44, -1.37, 4.28]}}, "change of HSE06's formation energy in a cell of twice the area, eV": 0.26, "higher_forms_without_the_electronic_search": {"HSE06": [{"eV_higher": 0.15, "net_spin_moment_mu_B": 0, "new_bonds_angstrom": {"In43–Ga46": 2.84, "In43–In60": 2.94}, "broken_bonds_angstrom": {"In43–As51": 3.09}}], "r²SCAN": [{"eV_higher": 0.15, "net_spin_moment_mu_B": 0, "new_bonds_angstrom": {"In43–Ga46": 2.85, "In43–In60": 2.94}, "broken_bonds_angstrom": {"In43–As51": 3.07}}, {"eV_higher": 0.37, "net_spin_moment_mu_B": 0, "new_bonds_angstrom": {"In43–In60": 2.92, "In60–Ga61": 2.78}, "broken_bonds_angstrom": {"As52–In60": 3.23}}]}}, {"charge": "−2", "formation_energy_eV": {"HSE06": 4.69, "HISS": 5.66, "r²SCAN": 4.09}, "in_HSE06": {"net_spin_moment_mu_B": 1, "atoms": [{"atom": "Ga61", "bonds_angstrom": {"As69": 2.477, "As66": 2.517, "As49": 2.556, "In60": 2.95}, "bond_angles_degrees": [97.6, 104.6, 105.4, 109.7, 112.2, 126.3], "iao_charge": 0.0, "iao_charge_in_the_clean_stack": 0.11}, {"atom": "Ga46", "bonds_angstrom": {"As50": 2.499, "As38": 2.505, "As34": 2.594, "In60": 2.743}, "bond_angles_degrees": [102.5, 102.9, 104.3, 108.9, 111.8, 125.5], "iao_charge": -0.05, "iao_charge_in_the_clean_stack": 0.11}, {"atom": "In43", "bonds_angstrom": {"As51": 2.619, "As36": 2.673, "As37": 2.69, "In60": 2.954}, "bond_angles_degrees": [103.7, 104.3, 104.7, 105.7, 111.6, 124.8], "iao_charge": 0.15, "iao_charge_in_the_clean_stack": 0.24}, {"atom": "In60", "bonds_angstrom": {"Ga46": 2.743, "As70": 2.853, "Ga61": 2.95, "In43": 2.954}, "bond_angles_degrees": [82.4, 89.3, 94.4, 99.8, 99.9, 170.4], "iao_charge": 0.05, "iao_charge_in_the_clean_stack": 0.24}, {"atom": "As52", "bonds_angstrom": {"Ga48": 2.466, "Ga64": 2.517, "In44": 2.611}, "bond_angles_degrees": [101.1, 105.1, 105.1], "iao_charge": -0.19, "iao_charge_in_the_clean_stack": -0.17}, {"atom": "As68", "bonds_angstrom": {"Ga63": 2.476, "Ga80": 2.492, "In75": 2.605}, "bond_angles_degrees": [101.8, 102.7, 104.3], "iao_charge": -0.2, "iao_charge_in_the_clean_stack": -0.17}], "distances_across_the_defect_angstrom": {"Ga46–In60": 2.74, "Ga61–In60": 2.95, "In43–In60": 2.95, "Ga61–In43": 3.89, "Ga46–In43": 4.01, "Ga61–Ga46": 4.18}, "new_bonds_angstrom": {"In43–In60": 2.95, "Ga46–In60": 2.74, "In60–Ga61": 2.95}, "broken_bonds_angstrom": {"As52–In60": 3.14, "In60–As68": 3.18}, "largest_move_of_a_host_atom_angstrom": {"within 5 Å": 1.47, "beyond": 0.27}, "hirshfeld_spins": {"Ga61": 0.16, "In43": 0.16, "In60": 0.12, "As66": 0.06}, "hyperfine_couplings_MHz": [{"atom": "In43", "isotope": "In-115", "isotropic": 1728.8, "principal_values": [1671.9, 1680.9, 1833.6]}, {"atom": "Ga61", "isotope": "Ga-69", "isotropic": 813.8, "principal_values": [772.2, 776.2, 893.0]}, {"atom": "In60", "isotope": "In-115", "isotropic": -287.8, "principal_values": [-343.4, -331.1, -189.1]}, {"atom": "As66", "isotope": "As-75", "isotropic": 143.9, "principal_values": [123.9, 127.0, 180.7]}], "localised_orbitals": [{"eV": 0.4, "spin": "up", "filling": 1.0, "share_on_the_near_atoms": 0.61, "largest_shares": {"Ga46": 0.14, "In60": 0.09, "As68": 0.07, "Ga61": 0.05}}, {"eV": 0.48, "spin": "down", "filling": 1.0, "share_on_the_near_atoms": 0.62, "largest_shares": {"Ga46": 0.15, "In60": 0.1, "As68": 0.07, "In43": 0.05}}, {"eV": 0.69, "spin": "up", "filling": 1.0, "share_on_the_near_atoms": 0.65, "largest_shares": {"In43": 0.14, "Ga61": 0.12, "In60": 0.1, "As36": 0.05}}, {"eV": 1.25, "spin": "down", "filling": 0.0, "share_on_the_near_atoms": 0.63, "largest_shares": {"In43": 0.14, "Ga61": 0.14, "In60": 0.1, "As66": 0.05}}], "included_correction_for_periodic_images_eV": 0.07, "near_atoms_angstrom": {"In60": [0.6, -0.76, 0.66], "Ga46": [-1.13, -1.62, -1.29], "In43": [1.6, 1.31, -1.18], "Ga61": [-1.15, 1.44, 1.56], "As70": [0.03, -2.69, 2.69], "As34": [-2.59, -0.09, -2.79], "As49": [-2.63, 2.89, 0.06], "As37": [0.06, 2.82, -2.79], "As68": [2.96, -0.11, 2.69], "As66": [-2.75, 0.06, 2.93], "As52": [2.98, -2.73, 0.1], "As50": [-2.78, -3.0, -0.02], "As38": [0.02, -3.09, -2.97], "As69": [0.03, 3.05, 3.02], "As36": [3.18, -0.01, -2.89], "As51": [3.21, 2.98, 0.03], "Ga78": [-1.37, -1.45, 4.32], "In75": [1.67, 1.46, 4.32], "In44": [1.68, -4.41, -1.41], "Ga63": [4.48, 1.45, 1.52], "Ga48": [4.51, -1.53, -1.43], "Ga80": [4.44, -1.36, 4.26], "Ga64": [4.46, -4.3, 1.41]}}, "change of HSE06's formation energy in a cell of twice the area, eV": 0.11, "higher_forms_without_the_electronic_search": {"r²SCAN": [{"eV_higher": 0.12, "net_spin_moment_mu_B": 1, "new_bonds_angstrom": {"In43–Ga46": 2.76, "In43–In60": 2.97, "In43–Ga61": 2.83}, "broken_bonds_angstrom": {"As36–In43": 3.15, "In43–As51": 3.25}}, {"eV_higher": 0.52, "net_spin_moment_mu_B": 1, "new_bonds_angstrom": {"In43–Ga61": 2.65, "Ga46–Ga61": 2.44, "In60–Ga61": 2.72}, "broken_bonds_angstrom": {"As49–Ga61": 3.72, "Ga61–As66": 3.58, "Ga61–As69": 4.04}}, {"eV_higher": 0.58, "net_spin_moment_mu_B": 1, "new_bonds_angstrom": {"In43–In60": 2.92, "Ga46–In60": 2.85}}]}}, {"charge": "−3", "formation_energy_eV": {"HSE06": 5.67, "HISS": 6.8, "r²SCAN": 4.84}, "in_HSE06": {"net_spin_moment_mu_B": 0, "atoms": [{"atom": "Ga61", "bonds_angstrom": {"As69": 2.488, "As66": 2.494, "As49": 2.568, "In60": 2.662}, "bond_angles_degrees": [102.5, 102.9, 107.2, 111.6, 113.3, 119.3], "iao_charge": -0.04, "iao_charge_in_the_clean_stack": 0.11}, {"atom": "Ga46", "bonds_angstrom": {"As50": 2.498, "As38": 2.51, "As34": 2.575, "In60": 2.676}, "bond_angles_degrees": [102.8, 104.0, 106.1, 108.9, 115.6, 118.8], "iao_charge": -0.04, "iao_charge_in_the_clean_stack": 0.11}, {"atom": "In43", "bonds_angstrom": {"As51": 2.633, "As36": 2.65, "As37": 2.732, "In60": 2.803}, "bond_angles_degrees": [101.9, 104.1, 105.1, 112.9, 115.2, 116.3], "iao_charge": 0.1, "iao_charge_in_the_clean_stack": 0.24}, {"atom": "In60", "bonds_angstrom": {"Ga61": 2.662, "Ga46": 2.676, "In43": 2.803, "As70": 2.989}, "bond_angles_degrees": [93.7, 96.6, 97.9, 100.2, 104.1, 156.5], "iao_charge": 0.0, "iao_charge_in_the_clean_stack": 0.24}, {"atom": "As52", "bonds_angstrom": {"Ga48": 2.462, "Ga64": 2.475, "In44": 2.605}, "bond_angles_degrees": [100.1, 103.8, 105.1], "iao_charge": -0.22, "iao_charge_in_the_clean_stack": -0.17}, {"atom": "As68", "bonds_angstrom": {"Ga63": 2.481, "Ga80": 2.487, "In75": 2.608}, "bond_angles_degrees": [101.6, 102.1, 104.1], "iao_charge": -0.2, "iao_charge_in_the_clean_stack": -0.17}], "distances_across_the_defect_angstrom": {"Ga61–In60": 2.66, "Ga46–In60": 2.68, "In43–In60": 2.8, "Ga46–In43": 4.0, "Ga61–In43": 4.08, "Ga61–Ga46": 4.21}, "new_bonds_angstrom": {"In43–In60": 2.8, "Ga46–In60": 2.68, "In60–Ga61": 2.66}, "broken_bonds_angstrom": {"As52–In60": 3.54, "In60–As68": 3.36}, "largest_move_of_a_host_atom_angstrom": {"within 5 Å": 1.84, "beyond": 0.32}, "localised_orbitals": [{"eV": 0.55, "spin": "both", "filling": 1.0, "share_on_the_near_atoms": 0.6, "largest_shares": {"Ga46": 0.14, "In60": 0.1, "As68": 0.07, "Ga61": 0.05}}, {"eV": 0.8, "spin": "both", "filling": 1.0, "share_on_the_near_atoms": 0.65, "largest_shares": {"In43": 0.15, "In60": 0.12, "Ga61": 0.09, "As36": 0.05}}], "included_correction_for_periodic_images_eV": 0.19, "near_atoms_angstrom": {"In60": [0.33, -0.48, 0.59], "In43": [1.67, 1.2, -1.21], "Ga46": [-1.18, -1.6, -1.32], "Ga61": [-1.24, 1.39, 1.65], "As70": [0.05, -2.63, 2.65], "As34": [-2.61, -0.07, -2.82], "As49": [-2.64, 2.88, 0.09], "As37": [0.1, 2.79, -2.77], "As68": [2.93, -0.12, 2.68], "As52": [3.02, -2.74, 0.15], "As50": [-2.79, -2.99, -0.01], "As66": [-2.85, 0.06, 3.02], "As38": [0.04, -3.08, -2.94], "As69": [-0.01, 3.05, 3.03], "As51": [3.2, 2.97, 0.0], "As36": [3.26, -0.03, -2.93], "Ga78": [-1.38, -1.46, 4.3], "In75": [1.65, 1.46, 4.3], "In44": [1.71, -4.39, -1.37], "Ga63": [4.46, 1.45, 1.52], "Ga48": [4.53, -1.57, -1.42], "Ga80": [4.41, -1.36, 4.25], "Ga64": [4.47, -4.33, 1.37]}}, "change of HSE06's formation energy in a cell of twice the area, eV": 0.18, "higher_forms_without_the_electronic_search": {"r²SCAN": [{"eV_higher": 0.31, "net_spin_moment_mu_B": 0, "new_bonds_angstrom": {"In43–Ga46": 2.69, "In43–In60": 2.79, "In43–Ga61": 2.64}, "broken_bonds_angstrom": {"As36–In43": 3.47, "In43–As51": 3.42}}]}}], "charges_tried_and_not_held": {"r²SCAN": {"+2": "a hole lay in the stack's own filled states, wholly or in part", "−4": "an electron lay in the stack's own empty states, wholly or in part"}}, "agreement_of_the_functionals": {"formation_energies_of_one_sign": "7 of 7"}, "run_times": ["r²SCAN relaxation in our DFT code (192 atoms): 98 s on 16 vCPUs (AMD EPYC).", "search of the defect's forms with the learned potential PET-MAD, 2 runs (191 atoms): 189 to 211 s each on 16 vCPUs (AMD EPYC).", "r²SCAN single point with a search for lower states in our DFT code (192 atoms): 137 s on 32 vCPUs (AMD EPYC).", "r²SCAN rough single points on the proposed forms in our DFT code, 3 runs (191 atoms): 161 to 422 s each on 16 vCPUs (AMD EPYC, Intel Xeon).", "r²SCAN relaxation in our DFT code, 60 runs (191 to 192 atoms): 12 to 51 s each on one H100.", "relaxations with a learned potential, and not DFT, 12 runs (191 atoms): 5 to 15 s each on one shared H100.", "r²SCAN single point with a search for lower states in our DFT code, 6 runs (191 atoms): 17 to 33 s each on one H100.", "HSE06 relaxation in our DFT code (192 atoms): 211 s on 32 vCPUs (AMD EPYC).", "HSE06 single point with a search for lower states in our DFT code (192 atoms): 59 s on one H200.", "HSE06 relaxation in our DFT code, 21 runs (191 to 384 atoms): 20 to 168 s each on one H100.", "HSE06 single point with a search for lower states in our DFT code, 17 runs (191 atoms): 59 to 81 s each on one H100.", "HISS single point with a search for lower states in our DFT code, 8 runs (191 to 192 atoms): 76 to 99 s each on one H100.", "TASK single point with a search for lower states in our DFT code, 7 runs (191 atoms): 17 to 31 s each on one H100.", "TASK single point with a search for lower states in our DFT code (192 atoms): 144 s on 32 vCPUs (AMD EPYC)."]}